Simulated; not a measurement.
{"formula": "PtSnS4", "space_group": "C2/m", "property": "large polarons", "method": {"name": "r²SCAN+rVV10, by Fröhlich's model and Feynman's solution of it, from the band masses, the Born charges and the vibrations at Γ, with the response to a field in r²SCAN", "program": "dft", "known_error": "In our tests on six simple semiconductors and halides, the electrons' coupling lay within 20% of the value that follows from measurements in five (listed by Devreese, arXiv:cond-mat/0004497) and was half of it in CuCl (whose measured phonon we took from memory), and holes, edges of d or f bands and compounds of Pb, Bi or Po weren't tested."}, "notes": ["Spin–orbit coupling is left out. Where an edge is made of the levels of Pt or Sn, other than s levels, it can change that carrier's mass severalfold, and the other values change with the mass.", "Masses are in electron masses, at the polar phonons' energy from each band edge, and α is the Fröhlich coupling. The model leaves out short-range forces, which can trap a carrier whatever its α.", "Here k is in the reciprocal vectors of the cell that is given.", "The remaining notes are on the crystal's structure and ground state.", "The gap in r²SCAN+rVV10 is typically 20 to 30% too narrow, by our tests."], "caution": "Some of these results are doubtful; see the notes after them.", "values": {"electron_frohlich_coupling": 0.588, "electron_polaron_binding_meV": 16, "electron_polaron_mass_m_e": 0.72, "hole_frohlich_coupling": null, "hole_polaron_binding_meV": null, "hole_polaron_mass_m_e": null, "mean_longitudinal_polar_phonon_meV": 27}, "structure": {"cell": {"a": 11.412, "b": 3.605, "c": 6.221, "beta": 100.86}, "sites": [["Pt", "2a", 0, 0, 0], ["Sn", "2d", 0, 0.5, 0.5], ["S", "4i", 0.1247, 0, 0.3552], ["S", "4i", 0.3841, 0, 0.1063]], "relaxed_in": "r²SCAN+rVV10", "starting_structure": "a calculated one from the Alexandria database"}, "ground_state": {"method": "r²SCAN+rVV10", "program": "dft", "energy_above_hull_meV_per_atom": 3, "magnetic_order": "none"}, "notes_on_the_results": {"notes": ["ε∞ is 9.14 and ε₀ is 12.9, and 1/ε∞ − 1/ε₀, as a mean over directions, is 0.0299. The longitudinal polar modes that screen most lie between 14 and 39 meV.", "Electrons, at a point near k = (0.56, 0.22, 0.22): the conductivity mass is 0.63, and α uses ⟨√m⟩² = 0.76. Summed over the polar modes, α is 0.59, and with a mean phonon of 27 meV the length √(ħ/2mω) is 13.5 Å. The polaron is bound by 16.2 meV, and its mass is 0.72. With the band's anisotropy, the coupling is taken to add to the polaron's mass as α = 0.74 would in a round band. By direction and band, the masses run from about 0.30 to 2.1 or more, so one mass stands for them only roughly. Another valley at a point near k = (0.3, 0.24, −0.26), 0.07 eV further from the gap, is left out.", "Holes, at the zone-boundary point k = (1, 0, 0): the conductivity mass is 0.63, and α uses ⟨√m⟩² = 0.75. Summed over the polar modes, α is 0.58, and with a mean phonon of 27 meV the length √(ħ/2mω) is 13.7 Å. The polaron is bound by 15.8 meV, and its mass is 0.72. With the band's anisotropy, the coupling is taken to add to the polaron's mass as α = 0.72 would in a round band. By direction and band, the masses run from about 0.31 to 1.7 or more, so one mass stands for them only roughly. None of these numbers for the holes counts as a value, since in r²SCAN+rVV10 another valley at Γ, or a flat stretch of the band, lies within 0.05 eV of their edge, and the model leaves that out.", "With so narrow a calculated gap, ε∞ and a light band's mass can be far off, and the polarons' values with them."]}, "run_times": {"this_property": ["r²SCAN+rVV10 finite-difference Γ-point phonons with their ground state (6 atoms, 128 k-points): 20 s on 16 vCPUs (AMD EPYC).", "r²SCAN DFPT permittivity and Born charges with their ground state (6 atoms, 128 k-points, further k-points of its own for the field's response): 19 s on 16 vCPUs (AMD EPYC).", "r²SCAN+rVV10 single point with band energies (6 atoms, 80 k-points, bands at 393 k-points): 7 s on 16 vCPUs (AMD EPYC).", "r²SCAN+rVV10 single point with band energies, 6 runs (6 atoms, 80 k-points): from 9 s (bands at 105 k-points) to 14 s (bands at 15 k-points) on 4 vCPUs, summing to 67 s.", "Together these used 17 vCPU-minutes."]}}